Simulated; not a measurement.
{"formula": "KLuS2", "space_group": "P6_3/mmc", "property": "spin–orbit splittings at the band edges", "method": {"name": "r²SCAN with spin–orbit coupling", "program": "dft", "known_error": "In our tests on 11 semiconductors with no atom heavier than tellurium, r²SCAN's split-off energies were typically 5% under the measured ones (in Carrier and Wei, arXiv:cond-mat/0403409), while its gaps are usually too narrow, and its spin splittings have had only one test against measurement (Sakano et al., arXiv:1205.3005)."}, "notes": ["The bands, and so the gap, were made self-consistent with spin–orbit coupling, with no atom moved.", "The crystal has an inversion, which with time reversal keeps every level twofold, so no band's spins are split.", "The remaining notes are on the crystal's structure and ground state.", "The gap in r²SCAN+rVV10 is typically 20 to 30% too narrow, by our tests."], "values": {"r²SCAN_gap_without_the_coupling_eV": 2.7, "r²SCAN_gap_with_the_coupling_eV": 2.64, "valence_top_at": "Γ", "conduction_bottom_at": "M", "valence_spin_splitting_meV": 0, "valence_spin_splitting_coefficient_α_eV_Å": 0, "conduction_spin_splitting_meV": 0, "conduction_spin_splitting_coefficient_α_eV_Å": 0}, "measured": ["Measured on KLuS2 (R-3m): optical gap 4.03 eV (at room temperature, by photoluminescence excitation, on Eu-doped single-crystalline platelets)."], "structure": {"cell": {"a": 3.925, "c": 14.573}, "sites": [["K", "2c", "1/3", "2/3", 0.25], ["Lu", "2a", 0, 0, 0], ["S", "4f", "1/3", "2/3", 0.6001]], "relaxed_in": "r²SCAN+rVV10", "starting_structure": "a calculated one from the Alexandria database"}, "ground_state": {"method": "r²SCAN+rVV10", "program": "dft", "energy_above_hull_meV_per_atom": 0, "magnetic_order": "none"}, "notes_on_the_results": {"notes": ["Without the coupling, neither edge is a threefold level that lies clear of the other bands, so no split-off energy is given."]}, "run_times": {"this_property": ["r²SCAN single point, 2 runs (8 atoms): 5 s (72 k-points) and 8 s (300 k-points) on 4 vCPUs (Intel Xeon).", "r²SCAN single point with band energies, 3 runs (8 atoms, 72 k-points): from 7 s (bands at 28 k-points) to 10 s (bands at 56 k-points) on 4 vCPUs (Intel Xeon), summing to 26 s.", "r²SCAN+SOC single point with band energies (8 atoms, 72 k-points, with a search for the band edges over many further k-points): 10 s on 16 vCPUs (Intel Xeon).", "Together these used 5.3 vCPU-minutes."]}}